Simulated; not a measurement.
{"formula": "Y4N2Se2S", "space_group": "C2/m", "property": "Seebeck coefficient against doping and temperature", "of": {"carriers": "holes"}, "method": {"name": "Boltzmann equation at a constant relaxation time, on r²SCAN's bands with spin–orbit coupling", "program": "The DFT code and BoltzTraP2 26.3.1", "known_error": "In our only tests with gaps over 1 eV in r²SCAN, on three oxides and TiCoSb, whose gaps reach 2.2 eV, it fell short of all 14 measured coefficients, typically by a third."}, "notes": ["Each mass is that of one parabolic band with as many holes and the same conductivity or Seebeck coefficient.", "The values without an axis are for grains of all orientations side by side. In so low a symmetry the axes are the conductivity's principal ones, which are found anew at each doping and temperature.", "While one sign of carrier conducts, the coefficient depends on how the relaxation time changes with energy, and not on its length. The second set of values has scattering in proportion to the density of states, which in doped crystals missed measurements by more, nearly always falling short, and sometimes had the wrong sign.", "Doping only moves the Fermi level in the static crystal's bands, which is crude at 10²¹ per cm³. Phonon drag and polarons are left out, and whether the crystal can be so doped or so heated isn't calculated.", "The remaining notes are on the crystal's structure and ground state.", "The gap in r²SCAN is typically 20 to 30% too narrow, by our tests."], "caution": "Some of these results are doubtful; see the notes after them.", "structure": {"cell": {"a": 13.254, "b": 3.905, "c": 10.077, "beta": 129.8}, "sites": [["Y", "4i", 0.241, 0, 0.3561], ["Y", "4i", 0.4415, 0, 0.1438], ["N", "4i", 0.3531, 0, 0.6403], ["Se", "4i", 0.165, 0, 0.7725], ["S", "2a", 0, 0, 0]], "relaxed_in": "r²SCAN", "starting_structure": "a calculated one, made by putting other elements into a structure from the Materials Project or the Crystallography Open Database and relaxing it with the learned potential PET-OMat"}, "values": {"net_doping_per_cm3": [1e+18, 1e+19, 1e+20, 1e+21], "seebeck_coefficient_microvolt_per_K": {"300 K": [527, 331, 153, 41], "600 K": [626, 428, 237, 93], "900 K": [691, 493, 300, 137]}, "seebeck_coefficient_with_scattering_by_density_of_states_microvolt_per_K": {"300 K": [470, 275, 105, -3], "600 K": [563, 366, 177, 19], "900 K": [618, 420, 225, 50]}, "seebeck_coefficient_by_axis_microvolt_per_K": {"best conducting": {"300 K": [530, 334, 155, 37], "600 K": [625, 428, 236, 85], "900 K": [686, 488, 294, 129]}, "second": {"300 K": [527, 331, 153, 44], "600 K": [626, 429, 238, 89], "900 K": [688, 490, 296, 128]}, "third": {"300 K": [507, 311, 133, 88], "600 K": [624, 427, 244, 180], "900 K": [750, 552, 364, 222]}}, "conductivity_over_relaxation_time_1e18_per_ohm_m_s": {"300 K": [0.03, 0.3, 2.9, 22], "600 K": [0.027, 0.27, 2.6, 20], "900 K": [0.022, 0.22, 2.2, 17]}, "conductivity_over_relaxation_time_by_axis_1e18_per_ohm_m_s": {"best conducting": {"300 K": [0.06, 0.6, 5.9, 46], "600 K": [0.055, 0.55, 5.3, 40], "900 K": [0.045, 0.45, 4.4, 34]}, "second": {"300 K": [0.023, 0.23, 2.2, 18], "600 K": [0.021, 0.21, 2.0, 16], "900 K": [0.017, 0.17, 1.7, 13]}, "third": {"300 K": [0.0063, 0.062, 0.55, 3.1], "600 K": [0.0049, 0.049, 0.46, 4.1], "900 K": [0.0047, 0.047, 0.46, 4.7]}}, "undoped_seebeck_coefficient_microvolt_per_K": {"900 K": -97}, "undoped_seebeck_coefficient_with_scattering_by_density_of_states_microvolt_per_K": {"900 K": -82}, "undoped_seebeck_coefficient_by_axis_microvolt_per_K": {"best conducting": {"900 K": -679}, "second": {"900 K": 1097}, "third": {"900 K": -562}}, "undoped_conductivity_over_relaxation_time_1e18_per_ohm_m_s": {"900 K": 0.00015}, "undoped_conductivity_over_relaxation_time_by_axis_1e18_per_ohm_m_s": {"best conducting": {"900 K": 0.00024}, "second": {"900 K": 0.00014}, "third": {"900 K": 5.5e-05}}, "undoped_carriers_of_each_sign_per_cm3": {"900 K": 3000000000000000.0}, "fermi_level_below_the_valence_band_top_eV": {"300 K": [-0.09, -0.03, 0.05, 0.24], "600 K": [-0.24, -0.12, 0.01, 0.21], "900 K": [-0.43, -0.25, -0.06, 0.17]}, "conductivity_mass_in_electron_masses": {"300 K": [0.94, 0.94, 0.98, 1.3], "600 K": [1.1, 1.1, 1.1, 1.4], "900 K": [1.3, 1.3, 1.3, 1.6]}, "seebeck_mass_in_electron_masses": {"300 K": [1.3, 1.3, 1.4, 1.4], "600 K": [1.4, 1.4, 1.4, 1.6], "900 K": [1.5, 1.5, 1.6, 1.8]}, "highest_power_factor_over_relaxation_time_1e10_W_per_m_K2_s": {"300 K": 6.9, "600 K": 18, "900 K": 33}, "doping_at_that_power_factor_per_cm3": {"300 K": 1e+20, "600 K": 4e+20, "900 K": 1e+21}, "seebeck_coefficient_at_that_power_factor_microvolt_per_K": {"300 K": 129, "600 K": 140, "900 K": 137}, "gap_of_these_bands_eV": 1.78}, "ground_state": {"method": "r²SCAN", "program": "dft", "energy_above_hull_meV_per_atom": 0, "magnetic_order": "none"}, "notes_on_the_results": {"notes": ["The bands have a gap of 1.78 eV, against a gap of 1.78 eV without spin–orbit coupling.", "Within 0.3 eV of their top, the valence bands have maxima at the zone-boundary point k = (1, 0, −0.5) (one valley) and at a point near k = (0, 0.35, 0.5) (2 valleys, 0.26 eV lower). Here k is in the reciprocal axes of the conventional cell. Valleys with a barrier of under 15 meV between them count as one. Where two bands cross, the interpolation can make the crossing look like a valley.", "The sums count the calculated bands' states within 1.2 eV of the band edges, with BoltzTraP2's limit on the Fermi function's argument (fd._FD_XMAX) set to 60. For the second set, our script finds the mean squared velocity at each energy in bins of 0.005 meV, on up to eight randomly shifted k-meshes.", "BoltzTraP2 interpolated the bands from 360 k-points that symmetry leaves distinct, and misses further points near the edges by about 1 meV. As a check, the sums were repeated with those further points in the interpolation, with other random shifts. That changes the given tables of Seebeck coefficients and conductivities by 1% or less, with a coefficient's size taken as at least 86 μV/K and at most 500.", "The undoped values hang on the gap, and the coefficient above all on the assumption that electrons and holes have the same relaxation time. At 900 K they hold only for a perfect crystal, since a real one's defects can outnumber so few carriers. At 300 and 600 K so few carriers cross the gap that they aren't given.", "The highest power factor is sought among the dopings of 10¹⁷ to 10²¹ per cm³ that give the coefficient the carriers' own sign, and leave the Fermi level within 0.5 eV of the gap. At 900 K it is still rising at one of those limits."]}, "run_times": {"this_property": ["r²SCAN+SOC single point with band energies, 3 runs (9 atoms, 48 k-points): from 10 s (bands at 58 k-points) to 32 s (bands at 169 k-points) on 16 vCPUs (AMD EPYC), summing to 73 s.", "BoltzTraP2, band interpolation and Boltzmann transport, 2 runs (9 atoms, 7 bands): 21 s (396 irreducible k-points) and 22 s (360 irreducible k-points) on 4 vCPUs (AMD EPYC).", "BoltzTraP2, band interpolation and search for valleys (9 atoms, 7 bands, 360 irreducible k-points): 3 s on 4 vCPUs (Intel Xeon).", "Together these used 23 vCPU-minutes."]}}